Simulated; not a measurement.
{"formula": "Ta2NbMoB4", "space_group": "Amm2", "property": "Bader charges", "method": {"name": "r²SCAN, with Bader's analysis of the density", "program": "our DFT code", "known_error": "In our tests on over 100 crystals, our DFT code's and VASP's mean charges of an element differed by 0.01 e in the median, and by about 0.3 e at most, in perchlorates, where our DFT code's match a calculation with all the electrons."}, "notes": ["Sites are numbered by element in the order of the structure's list, and are given only where an element's atoms differ by 0.05 e or more.", "A Bader charge is not an oxidation state: in a salt it's usually smaller, and in an alloy it also counts how the atoms share the space.", "Our own script averages the atoms' charges, and gives any maximum of the density on a bond between two like atoms of a non-metal or metalloid to those atoms.", "Electrons between the atoms, as in an electride, count as an atom's unless the density has a maximum there.", "The values leave out spin–orbit coupling."], "structure": {"cell": {"a": 6.283, "b": 3.256, "c": 8.627}, "sites": [["Ta", "4c", 0.2527, 0, 0], ["Nb", "2a", 0, 0, 0.2914], ["Mo", "2b", 0.5, 0, 0.2908], ["B", "2a", 0, 0, 0.5858], ["B", "2b", 0.5, 0, 0.5875], ["B", "4c", 0.2518, 0, 0.7061]], "relaxed_in": "r²SCAN", "starting_structure": "a calculated one, made by putting other elements into a structure from the Materials Project or the Crystallography Open Database and relaxing it with the learned potential PET-OMat"}, "values": {"mean_charges_e": {"Ta": 1.25, "Nb": 1.09, "Mo": 0.53, "B": -1.03}, "charges_of_unlike_sites_e": {"B1": -1.12, "B2": -1.02, "B3": -0.99}, "mean_basin_volumes_Å3": {"Ta": 12.6, "Nb": 12.4, "Mo": 13.7, "B": 9.2}}, "ground_state": {"method": "r²SCAN", "program": "our DFT code", "energy_above_hull_meV_per_atom": 2, "magnetic_order": "none"}, "run_times": {"this_property": ["Our DFT code, r²SCAN single point with Bader charges (8 atoms, 1,024 k-points): 34 s on 4 vCPUs (AMD EPYC)."]}}